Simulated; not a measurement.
{"formula": "Ba2ThI8", "space_group": "C2/m", "property": "Bader charges", "method": {"name": "r²SCAN+rVV10, with Bader's analysis of the density", "program": "our DFT code", "known_error": "In our tests on over 100 crystals, our DFT code's and VASP's mean charges of an element differed by 0.01 e in the median, and by about 0.3 e at most, in perchlorates, where our DFT code's match a calculation with all the electrons."}, "notes": ["Sites are numbered by element in the order of the structure's list, and are given only where an element's atoms differ by 0.05 e or more.", "A Bader charge is not an oxidation state: in a salt it's usually smaller, and in an alloy it also counts how the atoms share the space.", "Our own script averages the atoms' charges, and gives any maximum of the density on a bond between two like atoms of a non-metal or metalloid to those atoms.", "The values leave out spin–orbit coupling.", "The remaining notes are on the crystal's structure and ground state.", "The gap of a halide in r²SCAN+rVV10 is typically 25 to 35% too narrow, by our tests.", "With spin–orbit coupling a gap in r²SCAN+rVV10 is usually too narrow, so it needn't be nearer the real one than the gap without."], "values": {"mean_charges_e": {"Ba": 1.53, "Th": 2.25, "I": -0.66}, "charges_of_unlike_sites_e": {"I1": -0.61, "I2": -0.75, "I3": -0.65}, "mean_basin_volumes_Å3": {"Ba": 29.4, "Th": 22.9, "I": 52.7}}, "structure": {"cell": {"a": 14.24, "b": 11.029, "c": 7.067, "beta": 109.64}, "sites": [["Ba", "4i", 0.3431, 0, 0.6108], ["Th", "2a", 0, 0, 0], ["I", "4i", 0.1252, 0, 0.7327], ["I", "4i", 0.4057, 0, 0.1784], ["I", "8j", 0.1474, 0.1927, 0.2481]], "relaxed_in": "r²SCAN+rVV10", "starting_structure": "a calculated one from the Alexandria database"}, "ground_state": {"method": "r²SCAN+rVV10", "program": "our DFT code", "energy_above_hull_meV_per_atom": 72, "magnetic_order": "none"}, "notes_on_the_results": {"notes": ["The basins leave out 4% of the cell, where the density is under 0.001 electrons per bohr³."]}, "run_times": {"this_property": ["Our DFT code, r²SCAN+rVV10 single point with Bader charges (11 atoms, 80 k-points): 13 s on 16 vCPUs (Intel Xeon)."]}}